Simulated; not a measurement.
{"step": "Ir(CH2CHCH2)(CO)3* → Ir(CH2CHCH)(CO)3* + H*", "covered_by": "O*, 14 in the cell, or 7.7 a nm²", "face": "Ir(211)", "about": "Part of a network of reactions for the thermal atomic layer deposition of Ir on itself. The slab was cut from the crystal at rev-vdW-DF2's lattice (a = 3.859 Å), and is 8.5 Å thick, with its lowest 50% of atoms held. It has (111) terraces three atoms wide, between (100) steps. In rev-vdW-DF2's tests of this slab with Cl, CO and an adatom, a finer k-mesh than the energies' moved an energy of adsorption by up to 0.008 eV (0.4%), a wider cell (where the site was the same) by 0.009 eV (0.5%), and more held layers by 0.02 eV (1.2%), where the percentages are of those energies' mean size.", "method": "Plane-wave PAW DFT in our DFT code. rev-vdW-DF2 made the structures and vibrations, from starts that learned potentials proposed, and r²SCAN+rVV10, optB88-vdW and RPBE are single points on those structures. optB88-vdW is close kin to rev-vdW-DF2, so their agreement shows little. RPBE has no dispersion, so it binds large fragments too weakly, to the slab and to each other. A star marks what is adsorbed. Energies are electronic, with no zero-point energy unless they say so. PET-MAD ran with D3 dispersion. The slab is Ir120, with its lowest 60 atoms held, in a cell of 1.82 nm² by 25 Å, with a dipole correction. Its k-mesh is 2×2 shifted for structures and 2×2 shifted for energies, which are extrapolated from a Gaussian smearing of 0.2 eV. Each energy had a search for lower electronic states. rev-vdW-DF2's also tested for a magnet, and the other methods have spin only where it found one. In a bond or a structure the slab's atoms are marked (s) and the layer's (l), and z is from the slab's highest atom under the layer alone. Atoms count as bonded within 1.22 times the sum of their covalent radii plus 0.1 Å, and hollows of different stacking aren't told apart. Wavenumbers are with the slab held still, so by the reduced mass the stretch of a bond to one of its atoms is too low, by up to about half where that atom is much the lighter. The layer is held still too, so the stretch of a heavy atom's bond to one of its light atoms can be several times too low. The layer's copies are spectators, and whatever the equation names is added to them. Every structure has that same count, which stay whole on the slab but are arranged anew, and its energy is taken against the layer alone, as its own search arranged it, which needn't be the lowest way. What is added can squeeze the spectators into the rest of a small cell, which can cost more than on a wide face at this coverage. Only a metal atom that is added, bare or in a complex, may bond to spectators, and not if one of its ligands is their like. Any other bond to one counts as another species, and so as another step. Whether such a layer would form, or last at a process's temperature, isn't tested here. Each reactant and product is at its lowest found, in a cell of its own with the whole layer. But Ir(CH2CHCH2)(CO)3* was sought by landing the free molecule, so a lower form may lie behind a barrier. A path may pass through such a form, and the values still count from the given one.", "the_layer_alone_in_rev-vdW-DF2": {"copies_by_their_bonds": {"O to 2 Ir": 10, "O to 3 Ir": 4}}, "search": "The learned potential PET-MAD began 18 scans and 40 guesses with the bonds half made, tried tops in 64 further arrangements of the spectators, and refined the lowest. DFT tried 3 of its lowest paths, and a lower one may exist. Moves between sites, of the spectators too, are taken to be faster than the step.", "known_errors": ["Against 15 barriers of small molecules on Ru, Rh, Ir and NiAl, derived from measurements (three are those of functionals that match molecular beams, one of them RPBE), the mean absolute error was 0.41 eV (46% of the mean size) in rev-vdW-DF2, 0.50 (55%) in r²SCAN+rVV10, 0.35 (39%) in optB88-vdW and 0.16 (18%) in RPBE. On average rev-vdW-DF2 put the 7 from the gas 0.56 eV (77%) too low, the 5 splittings on the surface 0.29 eV (31%) too low and the 3 recombinations 0.28 eV (22%) too high. In rev-vdW-DF2, 29 differences between them of over 0.2 eV (0.87 on average) were 58% off, and 86% had the right sign. So rev-vdW-DF2 missed our pass mark (0.2 eV and 25%, with differences under 50% off and 85% right in sign). RPBE met it. Trends between faces are barely tested. No measured case had a halogen, a precursor or a large ligand, or was on Mo or a silicide.", "In all 26 whole reactions that were checked against tabulated enthalpies (of metal halides, carbonyls and RuO₄), all four methods put the way from the gaseous precursor to the film too far uphill, by a mean 1.6 to 1.9 eV a molecule (47% to 57% of the mean size). Their spread doesn't show this error, and how it's shared among the steps is unknown.", "That check is of clean faces. Among spectators only two values were checked, water's binding among O on Ru and CO's barrier to burning among O on Rh (with 0.44 of a layer, against the measured 0.5), and the mean absolute error was 0.18 eV (20% of the mean size) in rev-vdW-DF2, 0.33 (37%) in r²SCAN+rVV10, 0.18 (21%) in optB88-vdW and 0.27 (30%) in RPBE. These are too few for a pass.", "A lower arrangement may exist. A fragment that is no step's reactant has seldom had such a start.", "Of 161 random states and tops on covered faces, a search twice as long from another seed found one lower by over 0.1 eV for 29 (18%), by 1.12 eV at most, and only a higher one for 25. It found one for 1 of the 2 that had none.", "In 14 random cases with no spin in the narrower cells, VASP's r²SCAN+rVV10 gave the saddles' heights over their two ends within 0.008 eV of this program's on average (1.0% of their mean size), and 0.04 eV at worst."], "outcome": "On the lowest proposed path DFT couldn't converge this step's saddle, so the barrier is only an estimate, which may be too high or too low. The top is no stationary point: DFT relaxed it with its reacting coordinates held where PET-MAD's path was highest, and with springs on any other bond within the adsorbate that was about to part. ", "entrance": "PET-MAD pressed the molecule through the layer onto the slab and lifted it off in several ways, and DFT relaxed only the highest point of the lowest one or two, with the height of its centre held and springs that keep its bonds from stretching far, which can raise it. A point whose layer then moved by over 0.8 Å is passed over, so the easiest way in may be lower. It lay 4.1 Å from the slab, and at -0.36 eV against the free molecule in rev-vdW-DF2. So no clear barrier over the gas was seen, but the potential may hide one further in. The layer moved by up to 0.4 Å in that relaxation, so a point further in may lie higher.", "in_rev-vdW-DF2": {"apart": {"Ir(CH2CHCH2)(CO)3*": "Ir to 4 Ir; C to 1 Ir (×4)"}, "at_the_top": {"bonds_to_the_slab_Å": {"Ir1–Ir(s)": [2.73, 2.84, 2.85, 2.91], "C2–Ir(s)": [2.11], "C5–Ir(s)": [2.14], "C7–Ir(s)": [2.3], "H9–Ir(s)": [1.81], "C10–Ir(s)": [1.91], "C14–Ir(s)": [2.05]}, "own_bonds_Å": {"C2–C5": 1.48, "Ir1–C7": 2.1, "C5–C7": 1.47, "C7–H9": 1.16, "Ir1–C10": 2.37, "C10–O11": 1.17, "Ir1–C12": 1.87, "C12–O13": 1.15, "Ir1–C14": 2.03, "C14–O15": 1.18}, "bader_charge_e": -0.02, "bader_charges_e": {"Ir1": 0.47, "C2": -0.12, "C5": -0.05, "C7": -0.17, "C10": 0.88, "O11": -1.06, "C12": 1.0, "O13": -1.07, "C14": 0.83, "O15": -1.06}, "work_function_eV": {"the_layer_alone": 6.82, "with_it": 6.23}, "wavenumbers_cm-1": "177i 48 65 70 87 97 106 120 177 222 242 250 311 360 374 404 422 428 458 475 482 495 534 536 593 610 719 880 910 1003 1053 1081 1135 1181 1327 1402 1461 1805 1885 2032 2187 2947 2967 2992 3022", "to_the_nearest_spectators_Å": ["H3–O(l) 2.59", "C5–O(l) 2.74", "C5–O(l) 2.81"]}}, "notes": ["In RPBE the reactant lies above the free molecule at this structure, so barriers and rates from that state mean little there."], "doubts": ["Some of these results are doubtful; see the notes after them."], "notes_on_the_results": {"doubts": ["In rev-vdW-DF2 1 of 6 starts of Ir(CH2CHCH2)(CO)3* didn't stay as they were. The lowest of those became Ir(CH2CHCH2)(CO)2* + CO*, 1.41 eV below the given state, which may be short-lived.", "On PET-MAD 10 of 56 starts of Ir(CH2CHCH2)(CO)3* broke up, so it may split where it reaches the slab, as most of those starts put it in a ready hole in the layer. Its state is only the lowest that stayed whole.", "In rev-vdW-DF2 2 of 6 starts of Ir(CH2CHCH2)(CO)3* on the clean face didn't stay as they were. The lowest of those became Ir(CH2CHCH2)(CO)* + 2 CO*, 1.50 eV below the given state, which may be short-lived.", "On PET-MAD 45 of 112 starts of Ir(CH2CHCH2)(CO)3* on the clean face broke up, so it may split as it lands. Its state is only the lowest that stayed whole."]}, "run_times": ["a search for a fragment's layers with the learned potential PET-MAD (158 atoms): 4,424 s on 16 vCPUs (AMD EPYC).", "anneals by molecular dynamics, and relaxations with a learned potential, and not DFT (134 atoms): 85 s on one shared H100.", "relaxations with a learned potential, and not DFT (134 atoms): 1 s on one shared H100.", "rev-vdW-DF2 relaxation of a slab in our DFT code, 4 runs (134 atoms): 183 to 268 s each on 16 vCPUs (AMD EPYC, Intel Xeon).", "rev-vdW-DF2 single point on a slab in our DFT code, with a search for lower electronic states, 3 runs (134 to 149 atoms): 117 to 1,047 s each on 16 vCPUs (AMD EPYC, Intel Xeon).", "a search for a fragment's poses with the learned potential PET-MAD (135 atoms): 3,996 s on 16 vCPUs (Intel Xeon).", "a search for a step's saddles with the learned potential PET-MAD, 2 runs (135 to 149 atoms): 2,915 to 5,618 s each on 16 vCPUs (Intel Xeon).", "a search for a fragment's poses among spectators with the learned potential PET-MAD (149 atoms): 1,717 s on 16 vCPUs (Intel Xeon).", "rev-vdW-DF2 search for a saddle and its ends in our DFT code, with the learned potential PET-MAD choosing the steps (149 atoms): 25,896 s on 16 vCPUs (Intel Xeon).", "r²SCAN+rVV10 single point on a slab in our DFT code, with a search for lower electronic states, 2 runs (134 to 149 atoms): 437 to 521 s each on 16 vCPUs (Intel Xeon).", "optB88-vdW single point on a slab in our DFT code, with a search for lower electronic states, 2 runs (134 to 149 atoms): 153 to 195 s each on 16 vCPUs (Intel Xeon).", "RPBE single point on a slab in our DFT code, with a search for lower electronic states, 2 runs (134 to 149 atoms): 170 to 190 s each on 16 vCPUs (Intel Xeon).", "rev-vdW-DF2 force constants of an adsorbate by finite differences in our DFT code, 3 runs (149 atoms): 1,953 to 5,149 s each on 16 vCPUs (Intel Xeon)."]}